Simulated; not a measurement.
{"film": "Mo", "face": "Mo(321)", "precursor": "MoCl5", "co_reactants": ["HCOOH"], "about": "A calculated cycle of thermal atomic layer deposition (ALD), in growth on one face of the film itself, so it says nothing of nucleation on another material. Its values are calculated, and use a measurement only where they say so. The precursor and the process may never have been tried, and volatility wasn't calculated. * marks an adsorbed species, (g) a gas and (s) a solid. Formulas show which atoms are joined, and no multiple bonds.", "caveat": "In rev-vdW-DF2's tests of this slab with Cl, CO and an adatom, a finer k-mesh than the energies' moved an energy of adsorption by up to 0.02 eV (0.9%), a wider cell (where the site was the same) by 0.010 eV (0.5%), and more held layers by 0.007 eV (0.4%), where the percentages are of those energies' mean size.", "series": ["Thermal ALD on Mo(321) with HCOOH, in which the metal's precursor changes", "Thermal ALD on Mo(321) from MoCl5, in which the co-reactant changes", "Thermal ALD from MoCl5 and HCOOH, in which the film or its face changes"], "conditions": "MoCl5 at 10 Pa for 2 s, then HCOOH at 100 Pa for 10 s, each followed by 5 s in vacuum.", "method": {"slab": "The slab was cut from the crystal at rev-vdW-DF2's lattice (a = 3.149 Å), and is 8.2 Å thick, with its lowest 45% of atoms held. It has narrow (110) terraces, between close-packed steps.", "dft": "Plane-wave PAW DFT in our DFT code. Each adsorbed fragment and each step was calculated alone on a slab about 11 to 14 Å wide. Learned potentials proposed poses and paths, and rev-vdW-DF2 gave the structures and the adsorbates' harmonic vibrations. r²SCAN+rVV10, optB88-vdW and RPBE are single points on those. optB88-vdW is close kin to rev-vdW-DF2, so their agreement shows little. RPBE has no dispersion, and can leave a molecule unbound on those structures, which acts as a false barrier to its landing, so its kinetics means little for bulky precursors.", "network": "The steps were listed by rule: the loss of each ligand, the scissions of small fragments, chosen transfers of H and of ligands, and the ways to volatile products. A step outside that list may be faster. A metal complex or silane that any of our cycles doses is taken only in the pose in which it lands, even where a step makes it on the face. Some have a form that is lower by 0.2 to about 2 eV, so such a step can be far too slow. No step here joins C* to C2*, which can matter. ", "rates": "Harmonic transition-state theory, on the adsorbates' own modes less a saddle's lowest, with those under 50 cm⁻¹ raised to that, and ideal gases with their full entropy. There's no tunnelling, and equivalent paths count once. Diffusion and a molecule's landing in its adsorbed state are assumed to have no barrier. An atom joins or leaves a solid, with no barrier, as a bare adatom. On a flat face a lone one usually lies well above the solid, so the last ligand may leave more easily at a real step or island. A metal atom can also do so with one of the face's O, as at a kink, and in a further run with one halogen. Either can give etching, which may or may not be real. Where DFT's layers of a compound film's own elements, or of Al or Zn, gather into islands, atoms also pass straight between those and the solids, which can speed etching as well as growth, though a step's values are a lone adatom's. Other atoms first have to leave theirs.", "simulation": "Our own mean-field rate equations, with 15 sites a nm² and nothing fitted to measurements, ran from the clean face for up to 100 cycles. Residues can go on building up for thousands, so even a growth that isn't marked as still changing may later fall, or stop. By-products never return, one with a metal, Si or B but no C or H leaves no faster than its vapour pressure in that functional allows (where it isn't also a reactant, and the calculated solids and 100 Pa of O2 can make it up; RPBE's is often many powers of ten above the others', and can give false etching), and the face keeps its structure. In a cycle, residues stay on top and block the face, and a solid that their chemical potentials favour is only noted. The precursor was also run by itself, on the steps that all its cycles on this face share, and once more with its metal's carbides, nitrides, oxides and phosphides free to grow and one atomic layer of the film within reach. Any carbon of its own can also become graphite, with no barrier, in a third such run, and in no other. In those three its own O, and its N except on a nitride, are crowded as its other fragments are. No other solid has a surface of its own, so the model can miss the growth of an oxide that ends a real window. The cycles ended sooner only where they repeated exactly, or were very slow to integrate. Any others are marked as still changing if their deposit varied by over 5% plus 0.005 atoms a nm² in the last 30, unless they swing. A swing's mean can depend on the time steps. Bare foreign adatoms that are under 1e-20 a site name no solid, unless the face also holds islands of them, or bare carbon chains.", "crowding": "A fragment's binding weakens as in DFT's layers of it, or of one with the same two or more atoms other than H, and steeply beyond the densest, which a small cell can make too sharp for a large ligand. Any other, and NH3, is raised by the layer's spreading pressure times its van der Waals footprint, and if it's volatile by at most its binding. Any attraction in DFT's layers is left out, unless single atoms gather into islands. A gas with a calculated vapour pressure counts as volatile above 1e-4 Pa, a sharp switch that can itself start or stop the growth. Only this cycle's own layers lend their curves, so another cycle on this face may crowd the same fragment differently. A molecule that may lie on top of the layer takes almost no room, so one that evaporates slowly can pile up past a layer. A metal complex's saddle is raised as its reactants are, and any other by the mean of its two sides. There are no hydrogen bonds between unlike species, so NH3 and H2O are hindered too much. In 5678 of our rev-vdW-DF2 calculations of a fragment or a saddle in a layer of another, made after this rule was chosen, the mean rise was 0.52 eV, and 0.80 eV by this rule, whose mean error was 0.50 eV (77% of the rises' mean size). 40% of those layers were of O, CO, Cl or F, and 75% on pure metals. A full layer can jam, since a step's products need their whole size in it, which can give a false lack of growth. Growth can be very sensitive to those sizes: making one residue 7% smaller cut one cycle's a hundredfold, and giving fragments that differ only in H their own sizes, in place of one, moved some onsets by over 200 K, in several functionals alike. The model also assumes that H crowds only H, that bare metal atoms crowd only each other, that a co-reactant's own O, N, halogen, Si, B, Al or Zn species crowd only each other (but for O beside a halide or oxide precursor), and that all the rest crowd each other. In DFT's layers those groups do crowd each other. The assumption stands in for a real layer's defects and for reactions on top of it, so the groups' amounts can add up to more than a real face holds. One further run has a single group."}, "checks_against_measurements": ["This model missed our pass mark against published processes (70% of each outcome right, and temperatures within 50 K, better than guessing their median and 75% in order). So did an earlier version, whose cases guided its changes. It ran at its own doses, on flat faces, and is fitted to no case, but wasn't built blind to any. Growth counted, self-limited or not, at any temperature that the paper tried, unless one foreign solid stayed favoured. The figures are rev-vdW-DF2's. Its new cases are too few for a pass. Of 6 processes that grew the metal, it grew it in 3, but all of those are just old cases with one more dose. In 6 that grew an oxide or a nitride, it grew no metal, but nothing else either. For 7 precursors, its temperatures of decomposition were a mean 219 K from the published ones (42% of the absolute temperature; +162 K with its sign), or 120 K (23%; +40 K) if their carbon can become graphite, against 85 K for guessing their median. Many of the published ones are only upper bounds, and one is disputed. On the old cases, which are no test of the changes, it grew the metal in 19 of the 24 that did (RPBE in 4, and rev-vdW-DF2 in 2 if every adsorbate crowds every other), and wrongly in 3 of the 11 that didn't. It was off by 78 K (16%; +58 K) in 18 lowest reported temperatures of growth, against 47 K for guessing, and by 267 K (50%; +255 K) in 8 of decomposition, or 126 K (24%; +37 K) with graphite, against 86 K. Temperatures outside 50 to 650 °C count as those ends, and without graphite 9 of the 15 precursors didn't decompose below 650 °C. Most of the processes that grew the metal burn the ligands of Ru, Rh or Ir, and none confirms the model's growth from a chloride, or of a silicide or an aluminide.", "Against the tabulated enthalpies of 26 whole reactions of 12 precursors (halides, carbonyls and RuO₄), for each molecule of precursor, the mean absolute error was 1.57 eV (47% of the mean size) in rev-vdW-DF2, 1.59 (47%) in r²SCAN+rVV10, 1.94 (57%) in optB88-vdW and 1.76 (52%) in RPBE. Every one was too far uphill in every method, so the methods' spread doesn't show this error. VASP repeated three of them in all but RPBE, and was a further 0.05 to 0.36 eV uphill (2% to 13% of the error). In rev-vdW-DF2, 93 differences between them of over 0.3 eV (5.1 on average) were 15% off, and 95% had the right sign. So rev-vdW-DF2 missed our pass mark (0.5 eV and 15%). For 3 that burn two precursors' ligands, the mean absolute error was 5.53 eV (8.9% of the mean size) in rev-vdW-DF2, 4.46 (7.1%) in r²SCAN+rVV10, 5.67 (9.1%) in optB88-vdW and 4.88 (7.8%) in RPBE. So rev-vdW-DF2 missed our pass mark (the same).", "Against 15 barriers of small molecules on Ru, Rh, Ir and NiAl, derived from measurements (three are those of functionals that match molecular beams, one of them RPBE), the mean absolute error was 0.41 eV (46% of the mean size) in rev-vdW-DF2, 0.50 (55%) in r²SCAN+rVV10, 0.35 (39%) in optB88-vdW and 0.16 (18%) in RPBE. On average rev-vdW-DF2 put the 7 from the gas 0.56 eV (77%) too low, the 5 splittings on the surface 0.29 eV (31%) too low and the 3 recombinations 0.28 eV (22%) too high. In rev-vdW-DF2, 29 differences between them of over 0.2 eV (0.87 on average) were 58% off, and 86% had the right sign. So rev-vdW-DF2 missed our pass mark (0.2 eV and 25%, with differences under 50% off and 85% right in sign). RPBE met it. Trends between faces are barely tested. No measured case had a halogen, a precursor or a large ligand, or was on Mo or a silicide.", "Against 9 binding energies of H, O and small molecules on Ru, Rh and Ir, derived from measurements, the mean absolute error was 0.33 eV (29% of the mean size) in rev-vdW-DF2, 0.49 (43%) in r²SCAN+rVV10, 0.33 (29%) in optB88-vdW and 0.29 (25%) in RPBE. In rev-vdW-DF2, all of them were too strong. RPBE's error is mostly that of NH₃ and two alkanes, which it binds too weakly or not at all. In rev-vdW-DF2, 7 differences between them of over 0.2 eV (0.61 on average) were 25% off, and 100% had the right sign. So rev-vdW-DF2 missed our pass mark (0.2 eV and 25%, with differences under 50% off and 85% right in sign). Trends between faces are barely tested. No measured case had a halogen, a precursor or a large ligand, or was on Mo or a compound."], "this_network": {"fragments": 52, "steps": {"with a saddle": 76, "with no saddle on their lowest proposed path": 8, "with an estimated top": 3, "dropped, since a fragment of theirs falls apart by itself": 2}, "layers": 12}, "how_steps_are_given": "Each functional's list is the reaction energy and the barrier (electronic, in eV), and log10 of the rate constant per second at 200, 300 and 400 °C. All are for the bare face, and count from reactants that lie apart, so crowding changes them. A rate is the constant times each reactant's coverage, and a landing's is for one site at its dose's pressure. The bonds and the prefactor are rev-vdW-DF2's, and the prefactor goes with the electronic barrier at 300 °C. The lists of fastest steps rank only scissions, chosen transfers and desorption, and not additions or most other reverse steps, which may be faster.", "cycle": {"simulation": "rev-vdW-DF2's at 400 °C", "outcome": "no growth of Mo", "route": "A closed route for one unit of film, which doesn't run at any useful rate. It's pieced together from the commonest steps in any of that simulation's cycles, with a preference for taking up a co-reactant and for ordinary by-products.", "net": {"reaction": "MoCl5(g) + 5/2 HCOOH(g) → Mo(s) + 5/2 CO2(g) + 5 HCl(g)", "electronic energy, and free energy at 200, 300 and 400 °C with each gas at 1 bar, in eV": {"rev-vdW-DF2": [0.71, -2.08, -2.57, -3.05], "r²SCAN+rVV10": [0.95, -1.84, -2.32, -2.81], "optB88-vdW": [0.94, -1.85, -2.33, -2.82], "RPBE": [0.2, -2.59, -3.08, -3.57]}, "agreement": "The functionals agree on the sign at 300 °C, where they differ by up to 0.76 eV, or 30% of its mean size.", "by_other_methods": {"about": "Enthalpy at 298 K, partly from measurement. The gases and the solid's free atoms are in each method, in Gaussians, with rev-vdW-DF2's vibrations. The atoms condense by their elements' measured enthalpies of sublimation (CRC Handbook, 2000), and a compound forms from its elements in rev-vdW-DF2. It has no spin–orbit coupling, whose lowering of a heavy atom would put deposition further downhill. No rate or simulation uses it. Against the tabulated enthalpies of 12 reductions of gaseous halides and oxides by H₂, the mean absolute error was 0.46 eV (20% of the mean size) in ωB97M-V, 0.55 (23%) in ωB97M(2) and 0.35 (15%) in CCSD(T). So ωB97M-V missed our pass mark (0.5 eV and 15%). On the 26 reactions by which the slabs' methods were checked, the mean absolute error was 0.72 eV (21% of the mean size) in ωB97M-V, 0.85 (25%) in ωB97M(2) and 0.32 (9.4%) in CCSD(T). On the 3 that burn ligands, the mean absolute error was 1.68 eV (2.7% of the mean size) in ωB97M-V, 1.68 (2.7%) in ωB97M(2) and 0.32 (2.1%) in CCSD(T) (on the 1 that gave a value). No scored case had Rh or Ir.", "enthalpy_at_25_°C_eV": {"CCSD(T)": -1.34, "ωB97M-V": -1.31, "ωB97M(2)": -1.03}}}, "doses": [{"dose": "MoCl5", "sum": "MoCl5(g) → Mo(s) + 5 Cl*", "steps": [{"step": "MoCl5(g) → MoCl5*", "rev-vdW-DF2": [-7.03, 0.0, 3.7, 3.6, 3.6], "r²SCAN+rVV10": [-7.63, 0.0, 3.7, 3.6, 3.6], "optB88-vdW": [-6.9, 0.0, 3.7, 3.6, 3.6], "RPBE": [-4.84, 0.0, 3.7, 3.6, 3.6]}, {"step": "MoCl5* → MoCl4* + Cl*", "note": "In DFT further bonds parted beyond its top.", "rev-vdW-DF2": [-1.16, 0.0, 12.3, 12.3, 12.3], "r²SCAN+rVV10": [-1.27, 0.0, 12.5, 12.5, 12.4], "optB88-vdW": [-1.25, 0.0, 12.3, 12.3, 12.3], "RPBE": [-1.3, 0.0, 12.4, 12.4, 12.4], "bonds_at_the_saddle": "Mo–Cl 2.58 Å", "log10_prefactor": 12.3}, {"step": "MoCl4* → MoCl* + 3 Cl*", "note": "In DFT further bonds parted beyond its top. No minimum was found for MoCl3*, whose pieces stand for it.", "rev-vdW-DF2": [-2.66, 0.06, 11.8, 11.9, 12.0], "r²SCAN+rVV10": [-2.84, 0.05, 11.9, 12.0, 12.0], "optB88-vdW": [-2.6, 0.07, 11.7, 11.8, 11.9], "RPBE": [-3.11, 0.13, 11.1, 11.3, 11.5], "bonds_at_the_saddle": "Mo–Cl 2.65 Å", "log10_prefactor": 12.5}, {"step": "MoCl* → Mo* + Cl*", "rev-vdW-DF2": [-0.07, 0.25, 10.2, 10.7, 11.0], "r²SCAN+rVV10": [-0.05, 0.3, 9.7, 10.2, 10.6], "optB88-vdW": [-0.1, 0.22, 10.5, 10.9, 11.2], "RPBE": [-0.13, 0.24, 10.3, 10.8, 11.1], "bonds_at_the_saddle": "Mo–Cl 2.88 Å", "log10_prefactor": 12.9}, {"step": "Mo* → Mo(s)", "reaction_energy_eV": {"rev-vdW-DF2": -0.52, "r²SCAN+rVV10": -0.58, "optB88-vdW": -0.5, "RPBE": -0.5}}]}, {"dose": "HCOOH", "sum": "5/2 HCOOH(g) + 5 Cl* → 5/2 CO2(g) + 5 HCl(g)", "steps": [{"step": "HCOOH(g) → HCOOH*", "times": "5/2", "rev-vdW-DF2": [-1.76, 0.0, 5.1, 5.0, 5.0], "r²SCAN+rVV10": [-2.05, 0.0, 5.1, 5.0, 5.0], "optB88-vdW": [-1.76, 0.0, 5.1, 5.0, 5.0], "RPBE": [-1.07, 0.0, 5.1, 5.0, 5.0]}, {"step": "HCOOH* + Cl* → HCOO* + HCl*", "times": "5/2", "rev-vdW-DF2": [1.37, 1.49, -1.6, 1.0, 2.8], "r²SCAN+rVV10": [1.51, 1.68, -3.5, -0.6, 1.4], "optB88-vdW": [1.32, 1.47, -1.3, 1.2, 3.0], "RPBE": [1.31, 1.64, -3.1, -0.3, 1.7], "bonds_at_the_saddle": "O–H 1.33 Å, H–Cl 1.48 Å", "log10_prefactor": 14.1}, {"step": "HCOO* → CO2* + H*", "times": "5/2", "rev-vdW-DF2": [-0.43, 0.77, 6.3, 7.4, 8.2], "r²SCAN+rVV10": [-0.53, 0.75, 6.5, 7.6, 8.3], "optB88-vdW": [-0.34, 0.89, 5.0, 6.4, 7.3], "RPBE": [-0.02, 1.21, 1.6, 3.6, 4.9], "bonds_at_the_saddle": "C–H 1.56 Å", "log10_prefactor": 14.2}, {"step": "CO2* → CO2(g)", "times": "5/2", "rev-vdW-DF2": [2.07, 2.07, -5.6, -1.8, 0.9], "r²SCAN+rVV10": [2.34, 2.34, -8.4, -4.1, -1.1], "optB88-vdW": [2.05, 2.05, -5.3, -1.5, 1.1], "RPBE": [1.08, 1.08, 5.0, 7.0, 8.3], "log10_prefactor": 16.5}, {"step": "Cl* + H* → HCl*", "times": "5/2", "note": "Its lowest proposed path had no saddle. Any further barrier is the height of a pose on that path over the lowest one.", "rev-vdW-DF2": [2.77, 2.77, -16.2, -11.0, -7.3], "r²SCAN+rVV10": [3.0, 3.0, -18.4, -12.8, -8.8], "optB88-vdW": [2.81, 2.81, -16.6, -11.3, -7.6], "RPBE": [2.79, 2.79, -16.3, -11.0, -7.3], "log10_prefactor": 13.4}, {"step": "HCl* → HCl(g)", "times": "5", "rev-vdW-DF2": [0.41, 0.41, 10.5, 11.2, 11.6], "r²SCAN+rVV10": [0.52, 0.52, 9.4, 10.2, 10.8], "optB88-vdW": [0.41, 0.41, 10.5, 11.2, 11.6], "RPBE": [-0.03, 0.0, 13.0, 13.1, 13.1], "log10_prefactor": 14.8}]}]}, "competing_reactions": {"fastest_steps_of_each_reactant_and_ligand": {"MoCl5*": [{"step": "MoCl5* → MoCl2* + 3 Cl*, with no saddle by assumption", "note": "Many starts of MoCl5* fell apart as they relaxed on the learned potential PET-MAD, so the simulation lets it split and rejoin with no saddle, beside any path that has one. DFT didn't test that.", "reaction_energy_eV": {"rev-vdW-DF2": -3.47, "r²SCAN+rVV10": -3.67, "optB88-vdW": -3.5, "RPBE": -3.93}}, {"step": "MoCl5* → MoCl4* + Cl*", "values": "as above"}, {"step": "MoCl5* → MoCl5(g)", "rev-vdW-DF2": [7.03, 7.03, -55.7, -42.9, -33.9], "r²SCAN+rVV10": [7.63, 7.63, -62.2, -48.2, -38.4], "optB88-vdW": [6.9, 6.9, -54.4, -41.8, -32.9], "RPBE": [4.84, 4.84, -32.4, -23.6, -17.5], "log10_prefactor": 18.9}], "HCOOH*": [{"step": "HCOOH* → HCO* + OH*", "rev-vdW-DF2": [-1.83, 0.24, 10.8, 11.1, 11.4], "r²SCAN+rVV10": [-1.98, 0.25, 10.7, 11.0, 11.3], "optB88-vdW": [-1.85, 0.22, 11.0, 11.3, 11.6], "RPBE": [-1.63, 0.52, 7.7, 8.6, 9.3], "bonds_at_the_saddle": "C–O 1.73 Å", "log10_prefactor": 13.2}, {"step": "HCOOH* → COOH* + H*", "rev-vdW-DF2": [-0.6, 0.31, 10.7, 11.1, 11.4], "r²SCAN+rVV10": [-0.69, 0.3, 10.9, 11.2, 11.5], "optB88-vdW": [-0.58, 0.37, 10.1, 10.6, 10.9], "RPBE": [-0.54, 0.45, 9.2, 9.9, 10.3], "bonds_at_the_saddle": "C–H 1.41 Å", "log10_prefactor": 13.8}, {"step": "HCOOH* → CHOH* + O*", "rev-vdW-DF2": [-1.11, 0.4, 8.9, 9.5, 10.0], "r²SCAN+rVV10": [-1.12, 0.44, 8.4, 9.1, 9.7], "optB88-vdW": [-1.1, 0.39, 8.9, 9.6, 10.0], "RPBE": [-0.76, 0.89, 3.6, 5.2, 6.3], "bonds_at_the_saddle": "O–C 1.80 Å", "log10_prefactor": 13.0}, {"step": "HCOOH* → HCOOH(g)", "rev-vdW-DF2": [1.76, 1.76, -1.1, 2.1, 4.2], "r²SCAN+rVV10": [2.05, 2.05, -4.2, -0.5, 2.1], "optB88-vdW": [1.76, 1.76, -1.1, 2.1, 4.2], "RPBE": [1.07, 1.07, 6.3, 8.2, 9.5], "log10_prefactor": 17.5}]}, "the_precursor_alone": {"about": "One dose and purge of the precursor on the clean face at 400 °C, in rev-vdW-DF2's simulation.", "gases_given_off_less_taken_up_per_nm2": {"MoCl5(g)": -400, "MoCl4(g)": 400, "Cl2(g)": 200, "Cl(g)": 0.008}, "left_on_each_nm2": {"Cl*": 11}, "doubt": "For its gases to leave at 400 °C, the model's crowding has to weaken their binding: MoCl4's by at least 3.4 eV and Cl2's by at least 4.3 eV. On a real face they may stay, or react in another way.", "one_of_its_routes": "MoCl5(g) → MoCl4(g) + 1/2 Cl2(g)", "steps": [{"step": "MoCl5(g) → MoCl5*", "values": "as above"}, {"step": "MoCl5* → MoCl4* + Cl*", "values": "as above"}, {"step": "MoCl4* → MoCl4(g)", "rev-vdW-DF2": [5.97, 5.97, -44.8, -33.9, -26.3], "r²SCAN+rVV10": [6.21, 6.21, -47.5, -36.1, -28.2], "optB88-vdW": [5.9, 5.9, -44.1, -33.3, -25.8], "RPBE": [3.86, 3.86, -22.4, -15.4, -10.5], "log10_prefactor": 18.5}, {"step": "2 Cl* → Cl2(g)", "times": "1/2", "note": "No minimum was found for Cl2*, whose pieces stand for it.", "rev-vdW-DF2": [6.57, 6.57, -53.7, -41.7, -33.2], "r²SCAN+rVV10": [7.18, 7.18, -60.2, -47.0, -37.8], "optB88-vdW": [6.62, 6.62, -54.3, -42.1, -33.6], "RPBE": [5.96, 5.96, -47.2, -36.3, -28.6], "log10_prefactor": 16.1}]}, "by_thermodynamics": {"about": "Each reactant's most favourable overall reaction by itself or with the film, whatever its rate, among the calculated solids and this network's gases, by rev-vdW-DF2's free energy at 300 °C.", "MoCl5": {"reaction": "3/2 Mo(s) + MoCl5(g) → 5/2 MoCl2(s)", "electronic energy, and free energy at 200, 300 and 400 °C with each gas at 1 bar, in eV": {"rev-vdW-DF2": [-3.11, -1.89, -1.65, -1.41], "r²SCAN+rVV10": [-3.41, -2.19, -1.95, -1.71], "optB88-vdW": [-3.35, -2.12, -1.88, -1.64], "RPBE": [-1.74, -0.52, -0.28, -0.04]}, "agreement": "The functionals agree on the sign at 300 °C, where they differ by up to 1.67 eV, or 116% of its mean size."}, "HCOOH": {"reaction": "3 Mo(s) + HCOOH(g) → Mo2C(s) + MoO2(s) + H2(g)", "electronic energy, and free energy at 200, 300 and 400 °C with each gas at 1 bar, in eV": {"rev-vdW-DF2": [-2.92, -2.76, -2.68, -2.61], "r²SCAN+rVV10": [-3.05, -2.89, -2.81, -2.74], "optB88-vdW": [-3.18, -3.03, -2.95, -2.87], "RPBE": [-1.71, -1.56, -1.48, -1.4]}, "agreement": "The functionals agree on the sign at 300 °C, where they differ by up to 1.47 eV, or 59% of its mean size."}}, "decomposition_in_the_gas": {"method": "Single points in Gaussian bases in our DFT code, on PBE0-D3(BJ) structures, for the single steps that a search with the learned potential OrbMol-v2 found likeliest. Saddles have transition-state theory's rates, and bonds that break without one a ceiling, from rejoining at every collision. The rates are for 10 Pa of the vapour in 100 Pa of N2, and are forward ones alone, so less is lost where the products rejoin. Surfaces, chains and routes of several steps aren't counted, and can be far faster. Against 5 measured rates of silanes' and aluminium alkyls' eliminations at high pressure, the rates were off by a mean factor of 18.1 in ωB97M-V, 19.8 in PBE0-D3(BJ) and 86.0 in r²SCAN-D4. As free-energy barriers, in ωB97M-V, 8 differences between them of over 0.2 eV (0.68 on average) were 29% off, and 100% had the right sign. So ωB97M-V missed our pass mark (tenfold, with differences under 50% off and 85% right in sign). No transition metal's rate was checked, nor the slowing at low pressure. These rates aren't in the simulation.", "MoCl5": {"fastest_at_400_°C": "MoCl5 → MoCl4 + Cl", "log10 of a ceiling on the calculated channels' forward rate per second at 200, 300 and 400 °C": {"ωB97M-V": [-2.2, 0.4, 2.0], "PBE0-D3(BJ)": [-3.7, -0.8, 1.1], "r²SCAN-D4": [-5.9, -2.4, -0.1], "ωB97M(2)": [-4.0, -1.0, 0.9], "CCSD(T)": [-3.0, -0.3, 1.5]}}, "HCOOH": {"fastest_at_400_°C": "HCOOH → H2O + CO", "log10 of the calculated channels' forward rate per second at 200, 300 and 400 °C": {"ωB97M-V": [-18.4, -13.1, -9.4], "PBE0-D3(BJ)": [-18.0, -12.8, -9.1], "r²SCAN-D4": [-16.7, -11.7, -8.2], "ωB97M(2)": [-18.3, -13.0, -9.3], "CCSD(T)": [-18.4, -13.1, -9.3]}}}}, "simulated_growth": {"about": "Simulated every 25 °C. Growth is the metal's atoms a nm² in the last cycle, and counts from 0.15. It's unlimited, as in chemical vapour deposition, if it's over 30 or if a dose of the precursor by itself still deposits over a quarter as much after 200 to 1,900 s of it, on the shared steps, which lack any traps or routes that this cycle's add. That deposit may then still be changing, by tenfold or more. What one reactant deposits otherwise is named at about that share, and etching is a net loss of the metal. Such rates assume an endless supply of gas. Self-limited growth needn't be saturated, since the cycle may clear the residues that stop a reactant by itself. A window is where growth is self-limited, the metal's share of the deposit is within 9 at.% of the film's, the precursor doesn't go on depositing with its residues, and no foreign solid is named. One is named only if it's favoured at the end of every dose (in unlimited growth, of the precursor's), among the elements and the incomplete set of compounds, nearly all binary, that were calculated. The face also has to hold over one atom a nm² of each of its foreign elements, even if only in whole ligands, so a solid may be favoured within a window too. Of several, the one that gains most for each of its atoms is named, though another may be more stable. All four functionals put every checked deposition from a halide, a carbonyl or RuO4 too far uphill, by about half of its enthalpy's mean size, so a lack of growth, or etching, may be false even where they agree.", "doubt": "In the model all sites are alike, and each fragment and top has the best place that was found, so on this face every site can act as the step's edge, and the terraces have no paths of their own.", "rev-vdW-DF2": {"outcomes": {"50 to 350 °C": "no growth of Mo, with solid MoCl2 favoured", "375 to 425 °C": "no growth of Mo", "450 to 650 °C": "etching"}, "°C": [100, 150, 200, 250, 300, 350, 400], "Mo in a cycle": [0, 0, 0, 0, 0, 0, -0.065], "Mo from the precursor alone": [0, 0, 0, 0, 0, 0, -0.026], "at_400_°C_where_the_cycles_give_no_growth": {"left_on_each_nm2": {"Cl*": 11, "O*": 0.13}}}, "r²SCAN+rVV10": {"outcomes": {"50 to 400 °C": "no growth of Mo, with solid MoCl2 favoured", "425 °C": "no growth of Mo", "450 to 650 °C": "etching"}, "°C": [100, 150, 200, 250, 300, 350, 400], "Mo in a cycle": [0, 0, 0, 0, 0, 0, 0], "Mo from the precursor alone": [0, 0, 0, 0, 0, 0, 0], "at_400_°C_where_the_cycles_give_no_growth": {"left_on_each_nm2": {"Cl*": 11}}}, "optB88-vdW": {"outcomes": {"50 to 350 °C": "no growth of Mo, with solid MoCl2 favoured", "375 °C": "no growth of Mo", "400 to 650 °C": "etching"}, "°C": [100, 150, 200, 250, 300, 350, 400], "Mo in a cycle": [0, 0, 0, 0, 0, -0.035, -0.25], "Mo from the precursor alone": [0, 0, 0, 0, 0, 0, -0.068], "at_375_°C_where_the_cycles_give_no_growth": {"left_on_each_nm2": {"Cl*": 10, "O*": 0.2}}}, "RPBE": {"outcomes": {"50 to 225 °C": "no growth of Mo, with solid MoCl2 favoured", "250 to 650 °C": "etching"}, "°C": [100, 150, 200, 250, 300, 350, 400], "Mo in a cycle": [0, 0, 0, -0.92, -0.95, -32000, -31000], "Mo from the precursor alone": [0, 0, 0, -0.089, -0.95, -32000, -31000], "at_225_°C_where_the_cycles_give_no_growth": {"left_on_each_nm2": {"Cl*": 11}}}, "rev-vdW-DF2, if every adsorbate crowds every other": {"50 to 350 °C": "no growth of Mo, with solid MoCl2 favoured", "375 to 425 °C": "no growth of Mo", "450 to 650 °C": "etching"}, "rev-vdW-DF2, if a metal atom can join or leave the film with one halogen, as at a kink": {"50 to 325 °C": "no growth of Mo, with solid MoCl2 favoured", "350 to 425 °C": "no growth of Mo", "450 to 650 °C": "etching"}}, "one_simulated_cycle": {"about": "Cycle 7 of rev-vdW-DF2's simulation at 400 °C, on each nm². Only the largest amounts are given.", "doses": [{"dose": "MoCl5", "gases_given_off_less_taken_up": {"MoCl5(g)": -400, "MoCl4(g)": 400, "Cl2(g)": 200, "MoOCl4(g)": 0.089, "MoOCl3(g)": 0.039, "Cl(g)": 0.008}, "left_after_its_purge": {"Cl*": 11}}, {"dose": "HCOOH", "gases_given_off_less_taken_up": {"HCOOH(g)": -47, "H2(g)": 47, "CO2(g)": 46, "CO(g)": 0.14, "MoCl4(g)": 0.032, "MoOCl3(g)": 0.0071}, "left_after_its_purge": {"Cl*": 11, "O*": 0.13}}]}, "simulated_window_up_to_400_°C": {"rev-vdW-DF2": "none", "r²SCAN+rVV10": "none", "optB88-vdW": "none", "RPBE": "none", "agreement": "No functional has one.", "rev-vdW-DF2, if every adsorbate crowds every other": "none", "rev-vdW-DF2, if a metal atom can join or leave the film with one halogen, as at a kink": "none"}}